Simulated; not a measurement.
{"material": "amorphous Ba₀.₈Al₀.₂O₁.₁ on 4H-SiC", "family": "amorphous insulators on GaN and silicon carbide", "design": {"channel": "4H-SiC", "host": "Ba", "guest": "Al", "share": 0.2, "nitrogen": 0}, "what": "one periodic stack of amorphous Ba₀.₈Al₀.₂O₁.₁ and 4H-SiC(0001), with two interfaces", "formula": "Al8Ba32C120H24O56Si120", "method": "Quenched from the melt with the learned potential PET-MAD, and partly relaxed in r²SCAN with the channel's inner planes held. The barriers use this stack's line-up, HSE06 edges for the channel, and dielectric-dependent PBE0 edges for the vibrating glass. The channel is two mirrored halves, whose backs are capped with hydrogen and face each other across a gap.", "check_against_measurements": {"summary": "Barriers for holes were compared with 18 photoemission values from three groups, mostly of simple oxides on GaN. A change of insulator within one group's values was 0.63 eV off, against 1.03 eV for predicting no change, but among the metal oxides alone it was hardly better than predicting no change. Barriers for electrons failed the same check (1.6 eV off, no better than no change), and oxynitrides, the interface's own dipole and the other properties are unchecked.", "properties": {"barrier for holes": {"bar": "missed, with an error in a change of 0.63 eV, where 0.5 was allowed and predicting no change gives 1.03", "least_change_taken_as_resolved": "0.65 eV"}}, "failed": {"barrier for electrons": "an error in a change of 1.63 eV, against a bar of 0.50 and 1.60 for predicting no change"}}, "known_limit": "Against 12 measured cases on GaN and SiC, ten of this method's conduction edges were within about 0.8 eV, as often high as low. MgO's was about 3 eV too low, and that of an oxide of Al and Ti 1.5 eV too high. So a change in the barrier for electrons between insulators was no better than predicting none.", "caveats": ["By our own rule, a cell is partly crystallised if its cations' strongest Bragg peak is over half a perfect crystal's. Glassy ones have 0.15 to 0.4 of it, and some lie between.", "The hybrid's gaps of these glasses can miss those of real films by about 2 eV either way. Silica's is 9.9 eV against a measured 8.9 (Afanas'ev and Stesmans, 2000), and MgO's barriers on GaN are 2.3 eV for holes and 0.1 for electrons, against a measured 1.2 and 2.8 (Supardan and colleagues, 2019)."], "quench_ps": 13.8, "partly_crystallised": false, "strongest_bragg_peak_of_the_cations": 0.22, "barriers_ev": {"electrons": 1.039, "holes": 0.298}, "r2scan_gap_at_one_k_point_ev": 0.945, "largest_force_left_ev_angstrom": 0.057, "structure_from_learned_potential": {"lattice_angstrom": [[9.228, 5.328, 0.0], [-9.228, 5.328, 0.0], [0.0, 0.0, 52.314]], "sites_fractional": [["Si", 0.9921, 0.4973, 0.5257], ["Si", 0.166, 0.8335, 0.5142], ["Si", 0.0066, 0.0062, 0.5257], ["Si", 0.169, 0.3355, 0.5231], ["Si", 0.3316, 0.6678, 0.5261], ["Si", 0.3342, 0.1728, 0.5244], ["Si", 0.5015, 0.5053, 0.5236], ["Si", 0.6698, 0.8387, 0.5265], ["Si", 0.4967, 0.9967, 0.5265], ["Si", 0.6643, 0.3425, 0.5251], ["Si", 0.8391, 0.6708, 0.5257], ["Si", 0.8345, 0.1675, 0.5156], ["C", 0.1629, 0.6636, 0.5123], ["C", 0.3351, 0.0038, 0.5125], ["C", 0.1682, 0.1691, 0.5114], ["C", 0.3333, 0.5041, 0.5117], ["C", 0.4999, 0.8344, 0.5132], ["C", 0.4989, 0.3359, 0.5114], ["C", 0.6711, 0.672, 0.5132], ["C", 0.837, 0.001, 0.512], ["C", 0.6652, 0.1686, 0.5135], ["C", 0.8326, 0.5026, 0.5121], ["C", 0.0006, 0.8378, 0.5113], ["C", 0.0017, 0.3367, 0.5116], ["Si", 0.1658, 0.6647, 0.4753], ["Si", 0.3348, 0.0018, 0.4753], ["Si", 0.1673, 0.1673, 0.4757], ["Si", 0.3342, 0.5012, 0.4759], ["Si", 0.5001, 0.8328, 0.4768], ["Si", 0.4998, 0.3345, 0.4758], ["Si", 0.667, 0.6672, 0.4766], ["Si", 0.8339, 0.9991, 0.4754], ["Si", 0.6655, 0.1668, 0.4757], ["Si", 0.8326, 0.5006, 0.4762], ["Si", 0.9987, 0.8339, 0.475], ["Si", 0.001, 0.3346, 0.475], ["C", 0.1667, 0.5, 0.4638], ["C", 0.3333, 0.8333, 0.4638], ["C", 0.1667, 1.0, 0.4638], ["C", 0.3333, 0.3333, 0.4638], ["C", 0.5, 0.6667, 0.4638], ["C", 0.5, 0.1667, 0.4638], ["C", 0.6667, 0.5, 0.4638], ["C", 0.8333, 0.8333, 0.4638], ["C", 0.6667, 1.0, 0.4638], ["C", 0.8333, 0.3333, 0.4638], ["C", 0.0, 0.6667, 0.4638], ["C", 0.0, 0.1667, 0.4638], ["Si", 0.1667, 0.5, 0.4276], ["Si", 0.3333, 0.8333, 0.4276], ["Si", 0.1667, 1.0, 0.4276], ["Si", 0.3333, 0.3333, 0.4276], ["Si", 0.5, 0.6667, 0.4276], ["Si", 0.5, 0.1667, 0.4276], ["Si", 0.6667, 0.5, 0.4276], ["Si", 0.8333, 0.8333, 0.4276], ["Si", 0.6667, 1.0, 0.4276], ["Si", 0.8333, 0.3333, 0.4276], ["Si", 0.0, 0.6667, 0.4276], ["Si", 0.0, 0.1667, 0.4276], ["C", 0.1667, 0.6667, 0.4155], ["C", 0.3333, 0.0, 0.4155], ["C", 0.1667, 0.1667, 0.4155], ["C", 0.3333, 0.5, 0.4155], ["C", 0.5, 0.8333, 0.4155], ["C", 0.5, 0.3333, 0.4155], ["C", 0.6667, 0.6667, 0.4155], ["C", 0.8333, 0.0, 0.4155], ["C", 0.6667, 0.1667, 0.4155], ["C", 0.8333, 0.5, 0.4155], ["C", 0.0, 0.8333, 0.4155], ["C", 0.0, 0.3333, 0.4155], ["Si", 0.1667, 0.6667, 0.3794], ["Si", 0.3333, 0.0, 0.3794], ["Si", 0.1667, 0.1667, 0.3794], ["Si", 0.3333, 0.5, 0.3794], ["Si", 0.5, 0.8333, 0.3794], ["Si", 0.5, 0.3333, 0.3794], ["Si", 0.6667, 0.6667, 0.3794], ["Si", 0.8333, 0.0, 0.3794], ["Si", 0.6667, 0.1667, 0.3794], ["Si", 0.8333, 0.5, 0.3794], ["Si", 0.0, 0.8333, 0.3794], ["Si", 0.0, 0.3333, 0.3794], ["C", 1.0, 0.5, 0.3675], ["C", 0.1667, 0.8333, 0.3675], ["C", 0.0, 0.0, 0.3675], ["C", 0.1667, 0.3333, 0.3675], ["C", 0.3333, 0.6667, 0.3675], ["C", 0.3333, 0.1667, 0.3675], ["C", 0.5, 0.5, 0.3675], ["C", 0.6667, 0.8333, 0.3675], ["C", 0.5, 1.0, 0.3675], ["C", 0.6667, 0.3333, 0.3675], ["C", 0.8333, 0.6667, 0.3675], ["C", 0.8333, 0.1667, 0.3675], ["Si", 1.0, 0.5, 0.3313], ["Si", 0.1667, 0.8333, 0.3313], ["Si", 0.0, 0.0, 0.3313], ["Si", 0.1667, 0.3333, 0.3313], ["Si", 0.3333, 0.6667, 0.3313], ["Si", 0.3333, 0.1667, 0.3313], ["Si", 0.5, 0.5, 0.3313], ["Si", 0.6667, 0.8333, 0.3313], ["Si", 0.5, 1.0, 0.3313], ["Si", 0.6667, 0.3333, 0.3313], ["Si", 0.8333, 0.6667, 0.3313], ["Si", 0.8333, 0.1667, 0.3313], ["C", 0.1667, 0.6667, 0.3193], ["C", 0.3333, 0.0, 0.3193], ["C", 0.1667, 0.1667, 0.3193], ["C", 0.3333, 0.5, 0.3193], ["C", 0.5, 0.8333, 0.3193], ["C", 0.5, 0.3333, 0.3193], ["C", 0.6667, 0.6667, 0.3193], ["C", 0.8333, 0.0, 0.3193], ["C", 0.6667, 0.1667, 0.3193], ["C", 0.8333, 0.5, 0.3193], ["C", 0.0, 0.8333, 0.3193], ["C", 0.0, 0.3333, 0.3193], ["H", 0.1667, 0.6667, 0.2988], ["H", 0.3333, 0.0, 0.2988], ["H", 0.1667, 0.1667, 0.2988], ["H", 0.3333, 0.5, 0.2988], ["H", 0.5, 0.8333, 0.2988], ["H", 0.5, 0.3333, 0.2988], ["H", 0.6667, 0.6667, 0.2988], ["H", 0.8333, 0.0, 0.2988], ["H", 0.6667, 0.1667, 0.2988], ["H", 0.8333, 0.5, 0.2988], ["H", 0.0, 0.8333, 0.2988], ["H", 0.0, 0.3333, 0.2988], ["Si", 0.9978, 0.4986, 0.9979], ["Si", 0.1645, 0.8328, 0.9987], ["Si", 0.0002, 0.0001, 0.002], ["Si", 0.1656, 0.3335, 0.0005], ["Si", 0.3327, 0.6644, 0.9984], ["Si", 0.333, 0.1685, 0.0004], ["Si", 0.4987, 0.4977, 0.0001], ["Si", 0.6683, 0.8341, 0.0013], ["Si", 0.5005, 0.0003, 0.0067], ["Si", 0.6645, 0.3322, 0.9982], ["Si", 0.8325, 0.6674, 0.9974], ["Si", 0.8345, 0.1645, 0.9996], ["C", 0.1667, 0.6666, 0.0107], ["C", 0.3326, 0.0004, 0.0115], ["C", 0.167, 0.1671, 0.0128], ["C", 0.3332, 0.5004, 0.012], ["C", 0.4989, 0.8318, 0.0119], ["C", 0.4996, 0.3325, 0.0121], ["C", 0.6651, 0.6655, 0.0114], ["C", 0.8329, 1.0, 0.0132], ["C", 0.6687, 0.1669, 0.0117], ["C", 0.8319, 0.4997, 0.0107], ["C", 0.9995, 0.832, 0.0118], ["C", 0.9981, 0.3324, 0.0114], ["Si", 0.1658, 0.6659, 0.0473], ["Si", 0.3325, 0.0, 0.0486], ["Si", 0.167, 0.1673, 0.0485], ["Si", 0.333, 0.5, 0.048], ["Si", 0.4995, 0.8322, 0.0488], ["Si", 0.5002, 0.334, 0.048], ["Si", 0.6669, 0.666, 0.0478], ["Si", 0.8337, 0.0002, 0.0487], ["Si", 0.668, 0.1678, 0.0486], ["Si", 0.8333, 0.5006, 0.0471], ["Si", 0.9993, 0.8318, 0.0478], ["Si", 0.9997, 0.3335, 0.0477], ["C", 0.1667, 0.5, 0.0601], ["C", 0.3333, 0.8333, 0.0601], ["C", 0.1667, 1.0, 0.0601], ["C", 0.3333, 0.3333, 0.0601], ["C", 0.5, 0.6667, 0.0601], ["C", 0.5, 0.1667, 0.0601], ["C", 0.6667, 0.5, 0.0601], ["C", 0.8333, 0.8333, 0.0601], ["C", 0.6667, 1.0, 0.0601], ["C", 0.8333, 0.3333, 0.0601], ["C", 0.0, 0.6667, 0.0601], ["C", 0.0, 0.1667, 0.0601], ["Si", 0.1667, 0.5, 0.0963], ["Si", 0.3333, 0.8333, 0.0963], ["Si", 0.1667, 1.0, 0.0963], ["Si", 0.3333, 0.3333, 0.0963], ["Si", 0.5, 0.6667, 0.0963], ["Si", 0.5, 0.1667, 0.0963], ["Si", 0.6667, 0.5, 0.0963], ["Si", 0.8333, 0.8333, 0.0963], ["Si", 0.6667, 1.0, 0.0963], ["Si", 0.8333, 0.3333, 0.0963], ["Si", 0.0, 0.6667, 0.0963], ["Si", 0.0, 0.1667, 0.0963], ["C", 0.1667, 0.6667, 0.1083], ["C", 0.3333, 0.0, 0.1083], ["C", 0.1667, 0.1667, 0.1083], ["C", 0.3333, 0.5, 0.1083], ["C", 0.5, 0.8333, 0.1083], ["C", 0.5, 0.3333, 0.1083], ["C", 0.6667, 0.6667, 0.1083], ["C", 0.8333, 0.0, 0.1083], ["C", 0.6667, 0.1667, 0.1083], ["C", 0.8333, 0.5, 0.1083], ["C", 0.0, 0.8333, 0.1083], ["C", 0.0, 0.3333, 0.1083], ["Si", 0.1667, 0.6667, 0.1444], ["Si", 0.3333, 0.0, 0.1444], ["Si", 0.1667, 0.1667, 0.1444], ["Si", 0.3333, 0.5, 0.1444], ["Si", 0.5, 0.8333, 0.1444], ["Si", 0.5, 0.3333, 0.1444], ["Si", 0.6667, 0.6667, 0.1444], ["Si", 0.8333, 0.0, 0.1444], ["Si", 0.6667, 0.1667, 0.1444], ["Si", 0.8333, 0.5, 0.1444], ["Si", 0.0, 0.8333, 0.1444], ["Si", 0.0, 0.3333, 0.1444], ["C", 1.0, 0.5, 0.1563], ["C", 0.1667, 0.8333, 0.1563], ["C", 0.0, 0.0, 0.1563], ["C", 0.1667, 0.3333, 0.1563], ["C", 0.3333, 0.6667, 0.1563], ["C", 0.3333, 0.1667, 0.1563], ["C", 0.5, 0.5, 0.1563], ["C", 0.6667, 0.8333, 0.1563], ["C", 0.5, 1.0, 0.1563], ["C", 0.6667, 0.3333, 0.1563], ["C", 0.8333, 0.6667, 0.1563], ["C", 0.8333, 0.1667, 0.1563], ["Si", 1.0, 0.5, 0.1925], ["Si", 0.1667, 0.8333, 0.1925], ["Si", 0.0, 0.0, 0.1925], ["Si", 0.1667, 0.3333, 0.1925], ["Si", 0.3333, 0.6667, 0.1925], ["Si", 0.3333, 0.1667, 0.1925], ["Si", 0.5, 0.5, 0.1925], ["Si", 0.6667, 0.8333, 0.1925], ["Si", 0.5, 1.0, 0.1925], ["Si", 0.6667, 0.3333, 0.1925], ["Si", 0.8333, 0.6667, 0.1925], ["Si", 0.8333, 0.1667, 0.1925], ["C", 0.1667, 0.6667, 0.2046], ["C", 0.3333, 0.0, 0.2046], ["C", 0.1667, 0.1667, 0.2046], ["C", 0.3333, 0.5, 0.2046], ["C", 0.5, 0.8333, 0.2046], ["C", 0.5, 0.3333, 0.2046], ["C", 0.6667, 0.6667, 0.2046], ["C", 0.8333, 0.0, 0.2046], ["C", 0.6667, 0.1667, 0.2046], ["C", 0.8333, 0.5, 0.2046], ["C", 0.0, 0.8333, 0.2046], ["C", 0.0, 0.3333, 0.2046], ["H", 0.1667, 0.6667, 0.225], ["H", 0.3333, 0.0, 0.225], ["H", 0.1667, 0.1667, 0.225], ["H", 0.3333, 0.5, 0.225], ["H", 0.5, 0.8333, 0.225], ["H", 0.5, 0.3333, 0.225], ["H", 0.6667, 0.6667, 0.225], ["H", 0.8333, 0.0, 0.225], ["H", 0.6667, 0.1667, 0.225], ["H", 0.8333, 0.5, 0.225], ["H", 0.0, 0.8333, 0.225], ["H", 0.0, 0.3333, 0.225], ["Ba", 0.899, 0.7127, 0.7062], ["O", 0.9821, 0.4748, 0.5559], ["O", 0.4775, 0.803, 0.7115], ["O", 0.5988, 0.0539, 0.617], ["O", 0.4892, 0.495, 0.5546], ["Ba", 0.6517, 0.3957, 0.67], ["Ba", 0.4786, 0.8983, 0.6629], ["O", 0.1079, 0.8434, 0.7408], ["O", 0.8466, 0.6751, 0.6573], ["O", 0.001, 0.4942, 0.967], ["Ba", 0.4158, 0.3542, 0.8799], ["Ba", 0.6273, 0.526, 0.766], ["O", 0.6214, 0.5939, 0.8962], ["O", 0.3144, 0.2982, 0.7815], ["O", 0.8178, 0.4498, 0.7675], ["O", 0.0177, 0.0032, 0.5559], ["O", 0.2068, 0.4696, 0.6783], ["Ba", 0.9273, 0.0098, 0.6042], ["O", 0.6878, 0.8634, 0.5566], ["O", 0.2868, 0.6621, 0.6233], ["O", 0.9113, 0.2466, 0.6194], ["O", 0.7137, 0.3544, 0.6196], ["Ba", 0.0846, 0.1279, 0.8156], ["Ba", 0.5027, 0.8081, 0.5922], ["Ba", 0.1774, 0.6797, 0.9367], ["O", 0.8712, 0.6864, 0.5558], ["Ba", 0.7453, 0.1994, 0.575], ["O", 0.168, 0.2426, 0.7334], ["O", 0.3418, 0.3722, 0.5996], ["Ba", 0.1319, 0.4624, 0.5924], ["Ba", 0.8212, 0.8167, 0.8791], ["O", 0.3219, 0.1734, 0.9691], ["Ba", 0.9569, 0.2083, 0.6789], ["O", 0.5567, 0.0888, 0.7641], ["Al", 0.6537, 0.8302, 0.7073], ["O", 0.9899, 0.0058, 0.9708], ["O", 0.1485, 0.9648, 0.6129], ["O", 0.8578, 0.9744, 0.9239], ["Ba", 0.3377, 0.5083, 0.8115], ["Ba", 0.0307, 0.682, 0.7778], ["Ba", 0.5275, 0.8364, 0.7615], ["O", 0.9127, 0.9737, 0.654], ["O", 0.255, 0.3214, 0.8465], ["Ba", 0.6988, 0.5552, 0.5916], ["O", 0.8328, 0.1457, 0.9683], ["Al", 0.7409, 0.2122, 0.6318], ["O", 0.6814, 0.727, 0.7314], ["Ba", 0.7702, 0.2159, 0.7925], ["O", 0.7879, 0.0119, 0.7131], ["O", 0.4874, 0.0023, 0.557], ["O", 0.9795, 0.4953, 0.9122], ["O", 0.9208, 0.4987, 0.6996], ["Ba", 0.3885, 0.4689, 0.7114], ["Al", 0.1972, 0.34, 0.7622], ["Ba", 0.7652, 0.483, 0.9335], ["O", 0.3511, 0.6715, 0.9677], ["Ba", 0.421, 0.1765, 0.6104], ["O", 0.5894, 0.6795, 0.8043], ["O", 0.3125, 0.6655, 0.5564], ["Ba", 0.1482, 0.8638, 0.5733], ["Al", 0.3268, 0.3285, 0.9558], ["O", 0.3328, 0.1837, 0.5557], ["O", 0.1728, 0.852, 0.968], ["O", 0.8455, 0.8973, 0.8369], ["O", 0.1761, 0.3322, 0.5541], ["Al", 0.7669, 0.83, 0.8062], ["O", 0.769, 0.9751, 0.7887], ["Al", 0.334, 0.3427, 0.5674], ["Al", 0.7732, 0.7894, 0.6518], ["O", 0.7171, 0.1945, 0.6651], ["Ba", 0.9356, 0.991, 0.75], ["O", 0.8839, 0.7892, 0.7882], ["Ba", 0.742, 0.279, 0.7269], ["O", 0.6411, 0.7511, 0.6765], ["O", 0.3923, 0.2636, 0.6538], ["Al", 0.8334, 0.9898, 0.9561], ["Ba", 0.053, 0.5971, 0.6508], ["O", 0.6516, 0.3118, 0.9682], ["O", 0.6864, 0.7545, 0.6214], ["Ba", 0.1659, 0.0122, 0.6617], ["Ba", 0.5474, 0.6777, 0.935], ["O", 0.4838, 0.4806, 0.9683], ["O", 0.0448, 0.2817, 0.7827], ["Ba", 0.3474, 0.1209, 0.7464], ["O", 0.6767, 0.8504, 0.9701], ["O", 0.1768, 0.333, 0.9692], ["O", 0.6572, 0.3471, 0.5556], ["Ba", 0.001, 0.3019, 0.9297], ["Ba", 0.1965, 0.6538, 0.7142], ["O", 0.8275, 0.6751, 0.9668], ["O", 0.2171, 0.8181, 0.6761], ["O", 0.296, 0.5324, 0.7574], ["O", 0.2891, 0.2978, 0.9236], ["Ba", 0.1343, 0.0039, 0.9353], ["Ba", 0.3902, 0.5097, 0.6439], ["O", 0.5465, 0.3463, 0.7212]]}, "structure_after_r2scan": {"lattice_angstrom": [[9.228, 5.328, 0.0], [-9.228, 5.328, 0.0], [0.0, 0.0, 52.314]], "sites_fractional": [["Si", 0.9926, 0.4969, 0.5261], ["Si", 0.1651, 0.8315, 0.515], ["Si", 0.0061, 0.0036, 0.5256], ["Si", 0.1697, 0.3331, 0.5234], ["Si", 0.3307, 0.6652, 0.5259], ["Si", 0.3337, 0.1699, 0.5241], ["Si", 0.5011, 0.5026, 0.5241], ["Si", 0.6687, 0.8387, 0.5265], ["Si", 0.4935, 0.9924, 0.5262], ["Si", 0.6646, 0.3374, 0.5254], ["Si", 0.836, 0.6674, 0.5259], ["Si", 0.8342, 0.1657, 0.5158], ["C", 0.163, 0.6624, 0.512], ["C", 0.3337, 0.0016, 0.512], ["C", 0.1675, 0.167, 0.5113], ["C", 0.3334, 0.5019, 0.5118], ["C", 0.4986, 0.8317, 0.5129], ["C", 0.4999, 0.3343, 0.5116], ["C", 0.6694, 0.6706, 0.5135], ["C", 0.8367, 0.9998, 0.5119], ["C", 0.6641, 0.165, 0.513], ["C", 0.8316, 0.5, 0.5123], ["C", 0.9989, 0.8345, 0.5114], ["C", 0.0018, 0.3351, 0.5121], ["Si", 0.1656, 0.6647, 0.4754], ["Si", 0.3343, 0.0011, 0.4753], ["Si", 0.1672, 0.1669, 0.4759], ["Si", 0.3344, 0.5007, 0.4762], ["Si", 0.4997, 0.8322, 0.4768], ["Si", 0.5001, 0.3345, 0.4761], ["Si", 0.6665, 0.6668, 0.4769], ["Si", 0.834, 0.9991, 0.4754], ["Si", 0.6654, 0.166, 0.4758], ["Si", 0.8324, 0.5002, 0.4765], ["Si", 0.9988, 0.8334, 0.4752], ["Si", 0.0009, 0.3344, 0.4753], ["C", 0.1667, 0.5, 0.4638], ["C", 0.3333, 0.8333, 0.4638], ["C", 0.1667, 1.0, 0.4638], ["C", 0.3333, 0.3333, 0.4638], ["C", 0.5, 0.6667, 0.4638], ["C", 0.5, 0.1667, 0.4638], ["C", 0.6667, 0.5, 0.4638], ["C", 0.8333, 0.8333, 0.4638], ["C", 0.6667, 1.0, 0.4638], ["C", 0.8333, 0.3333, 0.4638], ["C", 0.0, 0.6667, 0.4638], ["C", 0.0, 0.1667, 0.4638], ["Si", 0.1667, 0.5, 0.4276], ["Si", 0.3333, 0.8333, 0.4276], ["Si", 0.1667, 1.0, 0.4276], ["Si", 0.3333, 0.3333, 0.4276], ["Si", 0.5, 0.6667, 0.4276], ["Si", 0.5, 0.1667, 0.4276], ["Si", 0.6667, 0.5, 0.4276], ["Si", 0.8333, 0.8333, 0.4276], ["Si", 0.6667, 1.0, 0.4276], ["Si", 0.8333, 0.3333, 0.4276], ["Si", 0.0, 0.6667, 0.4276], ["Si", 0.0, 0.1667, 0.4276], ["C", 0.1667, 0.6667, 0.4155], ["C", 0.3333, 0.0, 0.4155], ["C", 0.1667, 0.1667, 0.4155], ["C", 0.3333, 0.5, 0.4155], ["C", 0.5, 0.8333, 0.4155], ["C", 0.5, 0.3333, 0.4155], ["C", 0.6667, 0.6667, 0.4155], ["C", 0.8333, 0.0, 0.4155], ["C", 0.6667, 0.1667, 0.4155], ["C", 0.8333, 0.5, 0.4155], ["C", 0.0, 0.8333, 0.4155], ["C", 0.0, 0.3333, 0.4155], ["Si", 0.1667, 0.6667, 0.3794], ["Si", 0.3333, 0.0, 0.3794], ["Si", 0.1667, 0.1667, 0.3794], ["Si", 0.3333, 0.5, 0.3794], ["Si", 0.5, 0.8333, 0.3794], ["Si", 0.5, 0.3333, 0.3794], ["Si", 0.6667, 0.6667, 0.3794], ["Si", 0.8333, 0.0, 0.3794], ["Si", 0.6667, 0.1667, 0.3794], ["Si", 0.8333, 0.5, 0.3794], ["Si", 0.0, 0.8333, 0.3794], ["Si", 0.0, 0.3333, 0.3794], ["C", 1.0, 0.5, 0.3675], ["C", 0.1667, 0.8333, 0.3675], ["C", 0.0, 0.0, 0.3675], ["C", 0.1667, 0.3333, 0.3675], ["C", 0.3333, 0.6667, 0.3675], ["C", 0.3333, 0.1667, 0.3675], ["C", 0.5, 0.5, 0.3675], ["C", 0.6667, 0.8333, 0.3675], ["C", 0.5, 1.0, 0.3675], ["C", 0.6667, 0.3333, 0.3675], ["C", 0.8333, 0.6667, 0.3675], ["C", 0.8333, 0.1667, 0.3675], ["Si", 1.0, 0.5, 0.3313], ["Si", 0.1667, 0.8333, 0.3313], ["Si", 0.0, 0.0, 0.3313], ["Si", 0.1667, 0.3333, 0.3313], ["Si", 0.3333, 0.6667, 0.3313], ["Si", 0.3333, 0.1667, 0.3313], ["Si", 0.5, 0.5, 0.3313], ["Si", 0.6667, 0.8333, 0.3313], ["Si", 0.5, 1.0, 0.3313], ["Si", 0.6667, 0.3333, 0.3313], ["Si", 0.8333, 0.6667, 0.3313], ["Si", 0.8333, 0.1667, 0.3313], ["C", 0.1667, 0.6667, 0.3193], ["C", 0.3333, 0.0, 0.3193], ["C", 0.1667, 0.1667, 0.3193], ["C", 0.3333, 0.5, 0.3193], ["C", 0.5, 0.8333, 0.3193], ["C", 0.5, 0.3333, 0.3193], ["C", 0.6667, 0.6667, 0.3193], ["C", 0.8333, 0.0, 0.3193], ["C", 0.6667, 0.1667, 0.3193], ["C", 0.8333, 0.5, 0.3193], ["C", 0.0, 0.8333, 0.3193], ["C", 0.0, 0.3333, 0.3193], ["H", 0.1667, 0.6667, 0.2988], ["H", 0.3333, 0.0, 0.2988], ["H", 0.1667, 0.1667, 0.2988], ["H", 0.3333, 0.5, 0.2988], ["H", 0.5, 0.8333, 0.2988], ["H", 0.5, 0.3333, 0.2988], ["H", 0.6667, 0.6667, 0.2988], ["H", 0.8333, 0.0, 0.2988], ["H", 0.6667, 0.1667, 0.2988], ["H", 0.8333, 0.5, 0.2988], ["H", 0.0, 0.8333, 0.2988], ["H", 0.0, 0.3333, 0.2988], ["Si", 0.9977, 0.4984, 0.9979], ["Si", 0.1647, 0.8326, 0.9988], ["Si", 0.9999, 0.9997, 0.0019], ["Si", 0.1657, 0.3332, 0.0005], ["Si", 0.3337, 0.6644, 0.9987], ["Si", 0.3324, 0.1674, 0.0006], ["Si", 0.4978, 0.4964, 0.0002], ["Si", 0.668, 0.835, 0.0012], ["Si", 0.5006, 0.0003, 0.0066], ["Si", 0.6632, 0.3303, 0.9983], ["Si", 0.8317, 0.6674, 0.9974], ["Si", 0.8349, 0.1654, 0.9996], ["C", 0.1667, 0.6662, 0.0106], ["C", 0.3325, 0.9998, 0.0117], ["C", 0.1664, 0.1665, 0.0128], ["C", 0.333, 0.4997, 0.0122], ["C", 0.499, 0.8321, 0.0122], ["C", 0.4993, 0.3317, 0.0122], ["C", 0.6644, 0.6656, 0.0113], ["C", 0.8331, 0.0003, 0.0132], ["C", 0.6687, 0.1666, 0.0118], ["C", 0.8314, 0.4994, 0.0105], ["C", 0.9992, 0.8319, 0.0117], ["C", 0.9986, 0.3329, 0.0114], ["Si", 0.1658, 0.6658, 0.0472], ["Si", 0.3325, 0.9999, 0.0487], ["Si", 0.1668, 0.1672, 0.0484], ["Si", 0.3328, 0.4998, 0.048], ["Si", 0.4995, 0.8323, 0.0488], ["Si", 0.5001, 0.3337, 0.048], ["Si", 0.6667, 0.666, 0.0477], ["Si", 0.8337, 0.0003, 0.0486], ["Si", 0.6679, 0.1675, 0.0486], ["Si", 0.833, 0.5005, 0.0469], ["Si", 0.9993, 0.8317, 0.0477], ["Si", 0.9998, 0.3333, 0.0477], ["C", 0.1667, 0.5, 0.0601], ["C", 0.3333, 0.8333, 0.0601], ["C", 0.1667, 1.0, 0.0601], ["C", 0.3333, 0.3333, 0.0601], ["C", 0.5, 0.6667, 0.0601], ["C", 0.5, 0.1667, 0.0601], ["C", 0.6667, 0.5, 0.0601], ["C", 0.8333, 0.8333, 0.0601], ["C", 0.6667, 1.0, 0.0601], ["C", 0.8333, 0.3333, 0.0601], ["C", 0.0, 0.6667, 0.0601], ["C", 0.0, 0.1667, 0.0601], ["Si", 0.1667, 0.5, 0.0963], ["Si", 0.3333, 0.8333, 0.0963], ["Si", 0.1667, 1.0, 0.0963], ["Si", 0.3333, 0.3333, 0.0963], ["Si", 0.5, 0.6667, 0.0963], ["Si", 0.5, 0.1667, 0.0963], ["Si", 0.6667, 0.5, 0.0963], ["Si", 0.8333, 0.8333, 0.0963], ["Si", 0.6667, 1.0, 0.0963], ["Si", 0.8333, 0.3333, 0.0963], ["Si", 0.0, 0.6667, 0.0963], ["Si", 0.0, 0.1667, 0.0963], ["C", 0.1667, 0.6667, 0.1083], ["C", 0.3333, 0.0, 0.1083], ["C", 0.1667, 0.1667, 0.1083], ["C", 0.3333, 0.5, 0.1083], ["C", 0.5, 0.8333, 0.1083], ["C", 0.5, 0.3333, 0.1083], ["C", 0.6667, 0.6667, 0.1083], ["C", 0.8333, 0.0, 0.1083], ["C", 0.6667, 0.1667, 0.1083], ["C", 0.8333, 0.5, 0.1083], ["C", 0.0, 0.8333, 0.1083], ["C", 0.0, 0.3333, 0.1083], ["Si", 0.1667, 0.6667, 0.1444], ["Si", 0.3333, 0.0, 0.1444], ["Si", 0.1667, 0.1667, 0.1444], ["Si", 0.3333, 0.5, 0.1444], ["Si", 0.5, 0.8333, 0.1444], ["Si", 0.5, 0.3333, 0.1444], ["Si", 0.6667, 0.6667, 0.1444], ["Si", 0.8333, 0.0, 0.1444], ["Si", 0.6667, 0.1667, 0.1444], ["Si", 0.8333, 0.5, 0.1444], ["Si", 0.0, 0.8333, 0.1444], ["Si", 0.0, 0.3333, 0.1444], ["C", 1.0, 0.5, 0.1563], ["C", 0.1667, 0.8333, 0.1563], ["C", 0.0, 0.0, 0.1563], ["C", 0.1667, 0.3333, 0.1563], ["C", 0.3333, 0.6667, 0.1563], ["C", 0.3333, 0.1667, 0.1563], ["C", 0.5, 0.5, 0.1563], ["C", 0.6667, 0.8333, 0.1563], ["C", 0.5, 1.0, 0.1563], ["C", 0.6667, 0.3333, 0.1563], ["C", 0.8333, 0.6667, 0.1563], ["C", 0.8333, 0.1667, 0.1563], ["Si", 1.0, 0.5, 0.1925], ["Si", 0.1667, 0.8333, 0.1925], ["Si", 0.0, 0.0, 0.1925], ["Si", 0.1667, 0.3333, 0.1925], ["Si", 0.3333, 0.6667, 0.1925], ["Si", 0.3333, 0.1667, 0.1925], ["Si", 0.5, 0.5, 0.1925], ["Si", 0.6667, 0.8333, 0.1925], ["Si", 0.5, 1.0, 0.1925], ["Si", 0.6667, 0.3333, 0.1925], ["Si", 0.8333, 0.6667, 0.1925], ["Si", 0.8333, 0.1667, 0.1925], ["C", 0.1667, 0.6667, 0.2046], ["C", 0.3333, 0.0, 0.2046], ["C", 0.1667, 0.1667, 0.2046], ["C", 0.3333, 0.5, 0.2046], ["C", 0.5, 0.8333, 0.2046], ["C", 0.5, 0.3333, 0.2046], ["C", 0.6667, 0.6667, 0.2046], ["C", 0.8333, 0.0, 0.2046], ["C", 0.6667, 0.1667, 0.2046], ["C", 0.8333, 0.5, 0.2046], ["C", 0.0, 0.8333, 0.2046], ["C", 0.0, 0.3333, 0.2046], ["H", 0.1667, 0.6667, 0.225], ["H", 0.3333, 0.0, 0.225], ["H", 0.1667, 0.1667, 0.225], ["H", 0.3333, 0.5, 0.225], ["H", 0.5, 0.8333, 0.225], ["H", 0.5, 0.3333, 0.225], ["H", 0.6667, 0.6667, 0.225], ["H", 0.8333, 0.0, 0.225], ["H", 0.6667, 0.1667, 0.225], ["H", 0.8333, 0.5, 0.225], ["H", 0.0, 0.8333, 0.225], ["H", 0.0, 0.3333, 0.225], ["Ba", 0.8884, 0.6669, 0.7071], ["O", 0.9871, 0.4815, 0.5564], ["O", 0.4707, 0.7537, 0.7125], ["O", 0.5979, 0.0153, 0.6154], ["O", 0.4893, 0.4902, 0.5552], ["Ba", 0.6424, 0.3484, 0.6706], ["Ba", 0.4737, 0.8519, 0.6637], ["O", 0.0944, 0.7996, 0.7427], ["O", 0.8443, 0.632, 0.6576], ["O", 0.9996, 0.4938, 0.9669], ["Ba", 0.435, 0.3442, 0.882], ["Ba", 0.6129, 0.476, 0.7673], ["O", 0.6313, 0.5889, 0.8981], ["O", 0.3223, 0.2703, 0.7839], ["O", 0.814, 0.4159, 0.771], ["O", 0.0162, 0.9981, 0.5558], ["O", 0.1985, 0.4258, 0.6802], ["Ba", 0.9125, 0.9721, 0.6044], ["O", 0.6875, 0.8715, 0.5564], ["O", 0.2859, 0.625, 0.6254], ["O", 0.9081, 0.2112, 0.6194], ["O", 0.7065, 0.3132, 0.6193], ["Ba", 0.0932, 0.0927, 0.8173], ["Ba", 0.4968, 0.7673, 0.5925], ["Ba", 0.1828, 0.6779, 0.9378], ["O", 0.8625, 0.6806, 0.5561], ["Ba", 0.7371, 0.1668, 0.5744], ["O", 0.1662, 0.2071, 0.737], ["O", 0.3436, 0.3521, 0.6], ["Ba", 0.1209, 0.4406, 0.5931], ["Ba", 0.8195, 0.82, 0.8794], ["O", 0.3204, 0.17, 0.9692], ["Ba", 0.9452, 0.1603, 0.6796], ["O", 0.552, 0.0546, 0.7664], ["Al", 0.6489, 0.7855, 0.7088], ["O", 0.9888, 0.0055, 0.9707], ["O", 0.1413, 0.9293, 0.6115], ["O", 0.8593, 0.9822, 0.9239], ["Ba", 0.3446, 0.48, 0.8136], ["Ba", 0.0237, 0.6533, 0.7815], ["Ba", 0.5208, 0.7972, 0.7625], ["O", 0.9074, 0.9304, 0.6544], ["O", 0.2714, 0.2935, 0.8493], ["Ba", 0.7045, 0.5244, 0.5926], ["O", 0.8354, 0.15, 0.9682], ["Al", 0.7349, 0.1716, 0.6313], ["O", 0.679, 0.6866, 0.7335], ["Ba", 0.7721, 0.177, 0.795], ["O", 0.7807, 0.969, 0.7139], ["O", 0.4791, 0.9934, 0.5566], ["O", 0.9907, 0.4987, 0.9111], ["O", 0.9125, 0.4523, 0.7012], ["Ba", 0.3804, 0.4304, 0.7133], ["Al", 0.1984, 0.3065, 0.7655], ["Ba", 0.7745, 0.482, 0.9348], ["O", 0.3556, 0.6718, 0.9681], ["Ba", 0.4175, 0.145, 0.6086], ["O", 0.6021, 0.6501, 0.8063], ["O", 0.3092, 0.6601, 0.5561], ["Ba", 0.1421, 0.8416, 0.5716], ["Al", 0.3264, 0.3248, 0.9559], ["O", 0.3331, 0.178, 0.5552], ["O", 0.1736, 0.8511, 0.968], ["O", 0.824, 0.9041, 0.8386], ["O", 0.1793, 0.3287, 0.5544], ["Al", 0.7695, 0.8142, 0.8082], ["O", 0.7591, 0.9375, 0.7866], ["Al", 0.3354, 0.3343, 0.5678], ["Al", 0.7693, 0.7455, 0.6526], ["O", 0.7084, 0.1494, 0.6645], ["Ba", 0.9346, 0.9552, 0.7509], ["O", 0.9248, 0.8059, 0.7973], ["Ba", 0.7388, 0.2405, 0.7296], ["O", 0.6411, 0.7055, 0.6781], ["O", 0.3864, 0.2159, 0.6528], ["Al", 0.8339, 0.9937, 0.9562], ["Ba", 0.0477, 0.5432, 0.6547], ["O", 0.6491, 0.3062, 0.9682], ["O", 0.6785, 0.713, 0.6226], ["Ba", 0.1594, 0.9607, 0.66], ["Ba", 0.5546, 0.6739, 0.936], ["O", 0.4828, 0.476, 0.9685], ["O", 0.0486, 0.2467, 0.7867], ["Ba", 0.3415, 0.0805, 0.7485], ["O", 0.6768, 0.855, 0.97], ["O", 0.1782, 0.3325, 0.9692], ["O", 0.6593, 0.3322, 0.5559], ["Ba", 0.011, 0.3019, 0.929], ["Ba", 0.1898, 0.6165, 0.7171], ["O", 0.8255, 0.6754, 0.9667], ["O", 0.2131, 0.7725, 0.6782], ["O", 0.2953, 0.4988, 0.7609], ["O", 0.2879, 0.294, 0.9238], ["Ba", 0.1316, 0.9992, 0.9359], ["Ba", 0.3833, 0.4666, 0.6451], ["O", 0.541, 0.3064, 0.7233]]}, "definitions": "The barrier for holes is the channel's valence edge less the insulator's, and that for electrons is the insulator's conduction edge less the channel's. By our own rule, the glass's valence edge passes over one filled level for every 20 anions, which in oxides usually puts it 0.2 to 0.7 eV under the highest, and with nitrogen can put it further. Its conduction edge passes over up to as many empty levels that are spread over fewer than ten atoms.", "run_times": ["r²SCAN and HSE06 on the channel's crystal (8 atoms): 8 s on 16 vCPUs (Intel Xeon).", "melt, quench and vibrations of the glass with PET-MAD, 6 runs (105 atoms): 2,397 to 2,538 s each on 4 vCPUs (AMD EPYC).", "r²SCAN relaxation of the glass in the DFT code, 6 runs (105 atoms): 205 to 1,038 s each on 16 vCPUs (AMD EPYC, Intel Xeon).", "levels of the glass in the DFT code, once with HSE06 and twice with dielectric-dependent PBE0, 6 runs (105 atoms): 529 to 970 s each on 16 vCPUs (AMD EPYC, Intel Xeon).", "melt and quench of the insulator on the channel with PET-MAD, 10 runs (264 atoms): 744 to 1,580 s each on 16 vCPUs (AMD EPYC, Intel Xeon).", "r²SCAN relaxation of the stack in the DFT code, 10 runs (360 atoms): 208 to 429 s each on 16 vCPUs (AMD EPYC, Intel Xeon)."]}